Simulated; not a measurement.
{"formula": "Pd2CuZn", "space_group": "P4/mmm", "property": "orbital make-up of the electronic states", "method": {"name": "r²SCAN, with Löwdin's projections of the states", "program": "our DFT code", "known_error": "In our tests on 61 crystals, our DFT code and VASP agreed within 0.05 eV on a centre and 1 point on a share nine times in ten, but another choice of orbitals often changes a share by 10 to 60% of itself, and typically moves a centre by 0.1 eV, or by 0.3 for an early metal's d and 0.7 for a metal's p."}, "notes": ["Our DFT code projects the states on free atoms' orbitals, made orthogonal by Löwdin's method, and our own script averages over energy, so counts and shares are approximate.", "A shell's centre is the mean energy of the middle 80% of its filled states, over all its element's atoms, and its marks are the means around their 10% and 90% points. Its count includes its share of the bonds, so a formally empty shell has one too.", "In our tests against measurement (in arXiv:1505.05245 and arXiv:2007.11150), r²SCAN put the d states of Zn and Cd 1.6 to 3.2 eV too high.", "Energies are from the Fermi level, and states are counted down to −12 eV, or −17 for Zn 3d. A shell may have gaps between its marks, so its centre is a mean and needn't be a level. Weight in a distant band can pull a mark far out, and the centre too.", "Densities of states are of both spins, and are converged to about 5%, except beside narrow peaks and in dips. Those at the Fermi level are averaged over about 0.1 eV, so beside a steep edge they take in its tail."], "caution": "Some of these results are doubtful; see the notes after them.", "values": {"filled_shells": {"Pd 4d": {"electrons_per_atom": 9.5, "centre_eV": -3.1, "lower_mark_eV": -5.1, "upper_mark_eV": -1.3}, "Cu 3d": {"electrons_per_atom": 9.8, "centre_eV": -2.28, "lower_mark_eV": -4.0, "upper_mark_eV": -1.2}, "Zn 3d": {"electrons_per_atom": 10.0, "centre_eV": -7.34, "lower_mark_eV": -7.6, "upper_mark_eV": -6.4}}, "states_at_the_fermi_level_per_eV_per_atom": 0.17, "mean_states_per_eV_per_atom_in_ranges_from_the_fermi_level": {"−1.5 to 0 eV": 0.79, "−0.3 to 0 eV": 0.18, "0 to 0.3 eV": 0.16, "0 to 1.5 eV": 0.29}, "shares_at_the_fermi_level_percent": {"Pd 4d": 27, "Cu 3d": 17, "Zn 3d": 1, "the rest": 56}, "states_at_the_fermi_level_per_eV_per_atom_of_its_element": {"Pd 4d": 0.092, "Cu 3d": 0.11, "Zn 3d": 0.005}}, "structure": {"cell": {"a": 4.238, "c": 3.008}, "sites": [["Pd", "2e", 0, 0.5, 0.5], ["Cu", "1a", 0, 0, 0], ["Zn", "1c", 0.5, 0.5, 0]], "relaxed_in": "r²SCAN", "starting_structure": "a calculated one from the Open Quantum Materials Database"}, "ground_state": {"method": "r²SCAN", "program": "our DFT code", "energy_above_hull_meV_per_atom": 9, "magnetic_order": "none"}, "notes_on_the_results": {"notes": ["Within 1.5 eV of the Fermi level the density of states, per eV and atom and averaged over about 0.1 eV, is highest (2.01) at the lower end of that range. Within 1.5 eV of the Fermi level it is lowest (0.16) at +0.15 eV.", "The rest of the states lies in shells that aren't named, such as most elements' outer s, or in no orbital, as between the atoms. At the Fermi level it is so large that the named shells are a poor description. Most metals' empty p shells aren't projected on, so their neighbours' counts and shares take in part of that weight.", "The remaining notes are on the crystal's structure and ground state.", "The crystal lies 9 meV per atom above another structure of this formula, one from the Materials Project in space group Fm-3m."]}, "run_times": {"this_property": ["Our DFT code, r²SCAN single point with density of states (4 atoms, 972 k-points, 5,632-point k-mesh for the density of states): 21 s on 4 vCPUs (AMD EPYC)."]}}